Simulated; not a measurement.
{"formula": "Y3Rh4Ge13", "space_group": "Pm-3n", "property": "Bader charges", "method": {"name": "r²SCAN, with Bader's analysis of the density", "program": "our DFT code", "known_error": "In our tests on over 100 crystals, our DFT code's and VASP's mean charges of an element differed by 0.01 e in the median, and by about 0.3 e at most, in perchlorates, where our DFT code's match a calculation with all the electrons."}, "notes": ["A Bader charge is not an oxidation state: in a salt it's usually smaller, and in an alloy it also counts how the atoms share the space.", "Our own script averages the atoms' charges, and gives any maximum of the density on a bond between two like atoms of a non-metal or metalloid to those atoms.", "Electrons between the atoms, as in an electride, count as an atom's unless the density has a maximum there."], "values": {"mean_charges_e": {"Y": 1.72, "Rh": -0.88, "Ge": -0.13}, "mean_basin_volumes_Å3": {"Y": 14.8, "Rh": 18.4, "Ge": 18.6}}, "structure": {"cell": {"a": 8.965}, "sites": [["Y", "6c", 0.25, 0, 0.5], ["Rh", "8e", 0.25, 0.25, 0.25], ["Ge", "2a", 0, 0, 0], ["Ge", "24k", 0, 0.1464, 0.3076]], "relaxed_in": "r²SCAN", "starting_structure": "a calculated one from the Materials Project"}, "ground_state": {"method": "r²SCAN", "program": "our DFT code", "energy_above_hull_meV_per_atom": 75, "magnetic_order": "none"}, "run_times": {"this_property": ["Our DFT code, r²SCAN single point with Bader charges (40 atoms, 128 k-points): 45 s on 16 vCPUs (AMD EPYC)."]}}